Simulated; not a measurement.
{"formula": "C4N2S2BrCl", "space_group": "Pnma", "property": "orbital make-up of the electronic states", "method": {"name": "r²SCAN+rVV10, with Löwdin's projections of the states", "program": "our DFT code", "known_error": "In our tests on 61 crystals, our DFT code and VASP agreed within 0.05 eV on a centre and 1 point on a share nine times in ten, but another choice of orbitals often changes a share by 10 to 60% of itself, and typically moves a centre by 0.1 eV, or by 0.3 for an early metal's d and 0.7 for a metal's p."}, "notes": ["Our DFT code projects the states on free atoms' orbitals, made orthogonal by Löwdin's method, and our own script averages over energy, so counts and shares are approximate.", "A shell's centre is the mean energy of the middle 80% of its filled states, over all its element's atoms, and its marks are the means around their 10% and 90% points. Its count includes its share of the bonds, so a formally empty shell has one too.", "Energies are from the valence-band top, and states are counted down to −12 eV. A shell may have gaps between its marks, so its centre is a mean and needn't be a level. Weight in a distant band can pull a mark far out, and the centre too.", "The shares of the highest filled and the lowest empty state are means over any states that are degenerate with them. Those within 0.3 eV can differ, since a flatter band nearby can outweigh that state.", "The rest of the states lies in shells that aren't named, such as most elements' outer s, or in no orbital, as between the atoms.", "These states are calculated without spin–orbit coupling, which would split Br 4p."], "caution": "Some of these results are doubtful; see the notes after them.", "values": {"filled_shells": {"C 2p": {"electrons_per_atom": 2.4, "centre_eV": -6.14, "lower_mark_eV": -10.9, "upper_mark_eV": -2.0}, "N 2p": {"electrons_per_atom": 3.5, "centre_eV": -4.33, "lower_mark_eV": -7.7, "upper_mark_eV": -2.3}, "S 3p": {"electrons_per_atom": 3.6, "centre_eV": -4.31, "lower_mark_eV": -8.4, "upper_mark_eV": -1.0}, "Br 4p": {"electrons_per_atom": 4.9, "centre_eV": -3.25, "lower_mark_eV": -6.5, "upper_mark_eV": -1.9}, "Cl 3p": {"electrons_per_atom": 5.0, "centre_eV": -4.08, "lower_mark_eV": -7.7, "upper_mark_eV": -2.3}}, "shares_within_0.3_eV_of_the_valence_band_top_percent": {"S 3p": 43, "C 2p": 29, "N 2p": 12, "Br 4p": 12, "Cl 3p": 3, "the rest": 1}, "shares_within_0.3_eV_of_the_conduction_band_bottom_percent": {"C 2p": 38, "N 2p": 31, "S 3p": 22, "Br 4p": 3, "Cl 3p": 1, "the rest": 4}, "shares_of_the_highest_filled_state_percent": {"S 3p": 41, "C 2p": 29, "Br 4p": 16, "N 2p": 11, "Cl 3p": 3, "the rest": 1}, "shares_of_the_lowest_empty_state_percent": {"C 2p": 37, "N 2p": 34, "S 3p": 20, "Br 4p": 4, "Cl 3p": 1, "the rest": 3}}, "structure": {"cell": {"a": 8.039, "b": 6.639, "c": 13.521}, "sites": [["C", "4c", 0.0085, 0.25, 0.0617], ["C", "4c", 0.1788, 0.25, 0.0799], ["C", "4c", 0.2933, 0.25, 0.9054], ["C", "4c", 0.3058, 0.25, 0.0122], ["N", "4c", 0.3644, 0.25, 0.4461], ["N", "4c", 0.4253, 0.25, 0.8512], ["S", "4c", 0.011, 0.25, 0.448], ["S", "4c", 0.1036, 0.25, 0.5924], ["Br", "4c", 0.2348, 0.25, 0.2163], ["Cl", "4c", 0.1043, 0.25, 0.8468]], "relaxed_in": "r²SCAN+rVV10", "starting_structure": "a measured one from the Crystallography Open Database"}, "ground_state": {"method": "r²SCAN+rVV10", "program": "our DFT code", "energy_above_hull_meV_per_atom": 356, "magnetic_order": "none"}, "notes_on_the_results": {"notes": ["What a shell has below the lowest energy that is counted, as in the 2s bands of N, O and F, is left out, so its count can be short. That limit may run through a band here, so the marks and centres of C 2p may depend on it.", "The remaining notes are on the crystal's structure and ground state.", "In our tests on crystals of molecules, so narrow a gap in r²SCAN+rVV10 was typically 25 to 40% narrower than HSE06's, which may itself be too narrow."]}, "run_times": {"this_property": ["Our DFT code, r²SCAN+rVV10 single point with density of states (40 atoms, 36 k-points, 252-point k-mesh for the density of states): 69 s on 16 vCPUs (AMD EPYC)."]}}